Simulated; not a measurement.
{"formula": "HoCo6Ge6", "space_group": "P6/mmm", "property": "Bader charges", "method": {"name": "r²SCAN, with Bader's analysis of the density", "program": "our DFT code", "known_error": "In our tests on ten compounds of lanthanides with 4f in the core, our DFT code's charge on the lanthanide was 0.03 to 0.08 e higher than VASP's, and no other element's differed by more."}, "notes": ["Sites are numbered by element in the order of the structure's list, and are given only where an element's atoms differ by 0.05 e or more.", "A Bader charge is not an oxidation state: in a salt it's usually smaller, and in an alloy it also counts how the atoms share the space.", "Our own script averages the atoms' charges, and gives any maximum of the density on a bond between two like atoms of a non-metal or metalloid to those atoms.", "Electrons between the atoms, as in an electride, count as an atom's unless the density has a maximum there.", "The remaining notes are on the crystal's structure and ground state.", "Ho is calculated as trivalent, with its 4f electrons held in the core, so their moment and levels are left out. Its PAW file is pslibrary's, regenerated with an added f projector that was set by agreement with VASP.", "r²SCAN puts the magnetic metals Cr, Fe and Co too low in energy beside many of their compounds, so one that has been made can seem unstable, most of all where that element is among its competing phases.", "r²SCAN can give a metal moments that are too large, or that the real one lacks, and can choose the wrong order."], "structure": {"cell": {"a": 5.061, "c": 7.773}, "sites": [["Ho", "1a", 0, 0, 0], ["Co", "6i", 0.5, 0, 0.2509], ["Ge", "2c", "1/3", "2/3", 0], ["Ge", "2d", "1/3", "2/3", 0.5], ["Ge", "2e", 0, 0, 0.3451]], "relaxed_in": "r²SCAN", "starting_structure": "a calculated one from the Materials Project"}, "values": {"mean_charges_e": {"Ho": 1.54, "Co": -0.14, "Ge": -0.11}, "charges_of_unlike_sites_e": {"Ge1": -0.33, "Ge2": 0.1, "Ge3": -0.11}, "mean_basin_volumes_Å3": {"Ho": 14.0, "Co": 11.5, "Ge": 14.9}}, "ground_state": {"method": "r²SCAN", "program": "our DFT code", "energy_above_hull_meV_per_atom": 73, "magnetic_order_without_4f_moments": "antiferromagnetic"}, "run_times": {"this_property": ["Our DFT code, r²SCAN single point with Bader charges, 2 runs (13 atoms, 600 k-points, spin-polarised): 2.2 to 7.7 min each on 16 vCPUs (AMD EPYC)."]}}